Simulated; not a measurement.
{"formula": "Sb2S3", "space_group": "Pnma", "property": "a dopant's or impurity's charge states, levels and formation energy", "of": {"defect": "Ru on Sb's site", "site": ["Sb", "4c", 0.3524, 0.25, 0.9652]}, "series": ["Guests on Sb's site in Sb2S3 (Pnma)", "Ru on Sb's site in different crystals"], "results": {"r²SCAN+rVV10": {"method": {"name": "r²SCAN+rVV10 supercell at one k-point, searched from several starting structures in PBEsol, corrected for its size, and set against HSE06's band edges", "program": "VASP 6.6.1 for the supercells and the alignment of the band edges, and our DFT code for the host's permittivities, gap in HSE06 and competing phases, with our own scripts for the search, the relaxations and the size correction", "known_error": "As it's run here, against 33 measured levels of 4d and 5d metals on a site (21 in Si or Ge), this method was 0.18 eV off on average, or 14% of the gap (35% at worst), and mostly too high, where guessing mid-gap is 26% off. Any that it didn't find in the gap (5) count as at its edge. That passed our mark. The tests of the method as it's run here weren't blind: the calculation, and our rules for which values count, were refined after results on those cases had been seen, though nothing was fitted to them. Formation energies were checked only for 8 interstitial 3d metals in Si, and were 0.43 eV (16%) from measured ones on average, and mostly too low.", "formation_energies": "They are VASP's, and aren't shifted to our DFT code's, since no repeat in that code gave one. Only one of the host's elements is set by our DFT code's formation energy of the host. VASP's PAW files here are lighter, and on 247 binary compounds such files' formation energies differed from our DFT code's by 2% on average, but by up to 0.6 eV an ion in oxides."}, "values": {"stable_charges": null, "transition_levels": null, "formation_energy_with_fermi_level_at_valence_band_top_eV": null, "formation_energy_with_fermi_level_in_mid_gap_eV": null}}, "HSE06": {"method": {"name": "HSE06 supercell at one k-point, with the atoms relaxed from where r²SCAN+rVV10 left them after a search in PBEsol, and corrected for its size", "program": "Our DFT code, after the semilocal runs in VASP 6.6.1, with our own scripts for the search, the relaxations and the size correction", "known_error": "As it's run here, against 33 measured levels of 4d and 5d metals on a site (21 in Si or Ge), this method was 0.12 eV off on average, or 10% of the gap (32% at worst), and mostly too high, where guessing mid-gap is 26% off. Any that it didn't find in the gap (6) count as at its edge. That passed our mark. The tests of the method as it's run here weren't blind: the calculation, and our rules for which values count, were refined after results on those cases had been seen, though nothing was fitted to them."}, "values": {"stable_charges": null, "transition_levels": null}}, "DD-RSH-CAM": {"method": {"name": "DD-RSH-CAM supercell at one k-point, with the atoms relaxed from where r²SCAN+rVV10 left them after a search in PBEsol, and corrected for its size", "program": "Our DFT code, after the semilocal runs in VASP 6.6.1, with our own scripts for the search, the relaxations and the size correction", "known_error": "As it's run here, against 31 measured levels of 4d and 5d metals on a site (21 in Si or Ge), this method was 0.17 eV off on average, or 13% of the gap (32% at worst), and mostly too high, where guessing mid-gap is 25% off. Any that it didn't find in the gap (6) count as at its edge. That passed our mark. It gave no value for 2 more. The tests of the method as it's run here weren't blind: the calculation, and our rules for which values count, were refined after results on those cases had been seen, though nothing was fitted to them."}, "values": {"stable_charges": null, "transition_levels": null}}}, "explaining_quantities": {"about": "These are for the first supercell, and the charges that came out stable, except those whose energy is only an estimate. Each functional relaxes from the last one's structure, and stops once it's predicted to gain under 8 meV more (16 in r²SCAN, after its first step), so distances may be a few hundredths of an Å off its own minimum, or still the last one's. One k-point can split bonds that should be equal, by as much as 6% for a soft centre in a narrow gap, and so a splitting of that size doesn't show a real distortion. A guest's move off its site may be false too. Orbitals are Kohn–Sham ones at the supercell's one k-point, which misses the band edges, and count from that functional's own valence-band top with no correction for the cell's charge, so they aren't transition levels. The nearest atoms needn't all be bonded.", "host_band_edges_on_r²SCAN+rVV10's_structure_with_the_mean_potentials_aligned": {"r²SCAN+rVV10": {"valence_band_top_eV": 0.0, "conduction_band_bottom_eV": 1.45}, "HSE06": {"conduction_band_bottom_eV": 1.6}}, "r²SCAN+rVV10": {"moments_and_shares": "within VASP's atomic spheres", "nearest_atoms_of_the_replaced_atom_Å": {"S": [2.47, 2.68, 2.68, 2.84, 2.84]}, "by_charge": {"+2": {"is_settled": false, "nearest_atoms_Å": {"S": [2.18, 2.36, 2.37, 2.4, 2.41]}, "guest_off_its_site_Å": 0.5, "largest_move_of_a_host_atom_Å": 0.43, "the_cell's_moment_μB": 3, "moment_on_the_guest_μB": 1.28, "highest_filled_orbital": {"eV": -0.07}, "lowest_empty_orbital": {"eV": 0.3, "percent_on_the_guest": 49}}, "+1": {"is_settled": false, "nearest_atoms_Å": {"S": [2.23, 2.37, 2.39, 2.4, 2.4]}, "guest_off_its_site_Å": 0.39, "largest_move_of_a_host_atom_Å": 0.42, "the_cell's_moment_μB": 2, "moment_on_the_guest_μB": 1.02, "highest_filled_orbital": {"eV": 0.11, "percent_on_the_guest": 46}, "lowest_empty_orbital": {"eV": 0.43, "percent_on_the_guest": 54}}, "0": {"is_settled": false, "nearest_atoms_Å": {"S": [2.26, 2.37, 2.38, 2.4, 2.41]}, "guest_off_its_site_Å": 0.31, "largest_move_of_a_host_atom_Å": 0.39, "moment_on_the_guest_μB": 0.65, "highest_filled_orbital": {"eV": 0.26, "percent_on_the_guest": 54}, "lowest_empty_orbital": {"eV": 0.79, "percent_on_the_guest": 65}}, "-1": {"is_settled": false, "nearest_atoms_Å": {"S": [2.25, 2.38, 2.38, 2.41, 2.41]}, "guest_off_its_site_Å": 0.3, "largest_move_of_a_host_atom_Å": 0.39, "the_cell's_moment_μB": 0, "highest_filled_orbital": {"eV": 0.74, "percent_on_the_guest": 65}, "lowest_empty_orbital": {"eV": 1.76, "percent_on_the_guest": 7}}, "-3": {"is_settled": false, "nearest_atoms_Å": {"S": [2.35, 2.4, 2.43, 2.43, 2.44, 2.44]}, "guest_off_its_site_Å": 0.35, "largest_move_of_a_host_atom_Å": 1.22, "the_cell's_moment_μB": 0, "highest_filled_orbital": {"percent_on_the_guest": 55}, "lowest_empty_orbital": {"eV": 1.7, "percent_on_the_guest": 4}}}}, "HSE06": {"moments_and_shares": "Hirshfeld's and Voronoi's, in our DFT code", "nearest_atoms_of_the_replaced_atom_Å": {"S": [2.44, 2.67, 2.67, 2.82, 2.83]}, "by_charge": {"+2": {"is_settled": false, "nearest_atoms_Å": {"S": [2.15, 2.34, 2.36, 2.39, 2.4]}, "largest_move_of_a_host_atom_Å": 0.43, "the_cell's_moment_μB": 3, "moment_on_the_guest_μB": 1.26, "highest_filled_orbital": {"eV": -0.12, "percent_on_the_guest": 0}, "lowest_empty_orbital": {"eV": 0.58, "percent_on_the_guest": 35}}, "+1": {"is_settled": false, "nearest_atoms_Å": {"S": [2.2, 2.35, 2.38, 2.39, 2.39]}, "guest_off_its_site_Å": 0.4, "largest_move_of_a_host_atom_Å": 0.42, "the_cell's_moment_μB": 2, "moment_on_the_guest_μB": 1.05, "highest_filled_orbital": {"eV": -0.1, "percent_on_the_guest": 13}, "lowest_empty_orbital": {"eV": 0.83, "percent_on_the_guest": 38}}, "0": {"is_settled": false, "nearest_atoms_Å": {"S": [2.26, 2.38, 2.38, 2.4, 2.4]}, "guest_off_its_site_Å": 0.32, "largest_move_of_a_host_atom_Å": 0.39, "moment_on_the_guest_μB": 0.69, "highest_filled_orbital": {"eV": 0.02, "percent_on_the_guest": 22}, "lowest_empty_orbital": {"eV": 1.34, "percent_on_the_guest": 50}}, "-1": {"is_settled": false, "nearest_atoms_Å": {"S": [2.25, 2.4, 2.4, 2.41, 2.41]}, "guest_off_its_site_Å": 0.3, "largest_move_of_a_host_atom_Å": 0.36, "the_cell's_moment_μB": 0, "highest_filled_orbital": {"eV": 0.5, "percent_on_the_guest": 40}, "lowest_empty_orbital": {"eV": 2.2}}, "-3": {"is_settled": false, "nearest_atoms_Å": {"S": [2.33, 2.4, 2.41, 2.43, 2.43, 2.43]}, "guest_off_its_site_Å": 0.36, "largest_move_of_a_host_atom_Å": 1.27, "the_cell's_moment_μB": 0, "highest_filled_orbital": {"eV": 0.66, "percent_on_the_guest": 17}, "lowest_empty_orbital": {"eV": 2.13}}}}, "DD-RSH-CAM": {"moments_and_shares": "Hirshfeld's and Voronoi's, in our DFT code", "nearest_atoms_of_the_replaced_atom_Å": {"S": [2.44, 2.67, 2.67, 2.82, 2.83]}, "by_charge": {"+2": {"is_settled": false, "nearest_atoms_Å": {"S": [2.14, 2.34, 2.36, 2.38, 2.4]}, "the_cell's_moment_μB": 3, "moment_on_the_guest_μB": 1.36, "highest_filled_orbital": {"eV": -0.13, "percent_on_the_guest": 0}, "lowest_empty_orbital": {"eV": 0.69, "percent_on_the_guest": 33}}, "+1": {"is_settled": false, "nearest_atoms_Å": {"S": [2.2, 2.35, 2.38, 2.39, 2.39]}, "guest_off_its_site_Å": 0.41, "largest_move_of_a_host_atom_Å": 0.42, "the_cell's_moment_μB": 2, "moment_on_the_guest_μB": 1.18, "highest_filled_orbital": {"eV": -0.14, "percent_on_the_guest": 7}, "lowest_empty_orbital": {"eV": 0.92, "percent_on_the_guest": 39}}, "0": {"is_settled": false, "nearest_atoms_Å": {"S": [2.26, 2.38, 2.38, 2.4, 2.41]}, "guest_off_its_site_Å": 0.32, "largest_move_of_a_host_atom_Å": 0.39, "highest_filled_orbital": {"eV": -0.07, "percent_on_the_guest": 15}, "lowest_empty_orbital": {"eV": 1.52, "percent_on_the_guest": 50}}, "-1": {"is_settled": false, "nearest_atoms_Å": {"S": [2.26, 2.41, 2.41, 2.42, 2.42]}, "guest_off_its_site_Å": 0.3, "largest_move_of_a_host_atom_Å": 0.36, "the_cell's_moment_μB": 0, "highest_filled_orbital": {"eV": 0.32, "percent_on_the_guest": 34}, "lowest_empty_orbital": {"eV": 2.18}}, "-3": {"is_settled": false, "nearest_atoms_Å": {"S": [2.33, 2.4, 2.41, 2.44, 2.44, 2.44]}, "guest_off_its_site_Å": 0.36, "largest_move_of_a_host_atom_Å": 1.27, "the_cell's_moment_μB": 0, "highest_filled_orbital": {"eV": 0.6, "percent_on_the_guest": 8}, "lowest_empty_orbital": {"eV": 2.11}}}}}, "structure": {"host": {"relaxed_in": "r²SCAN+rVV10", "relaxed_by": "our DFT code", "cell": {"a": 11.467, "b": 3.841, "c": 11.223}, "sites": [["Sb", "4c", 0.029, 0.25, 0.1735], ["Sb", "4c", 0.3524, 0.25, 0.9652], ["S", "4c", 0.0497, 0.25, 0.6223], ["S", "4c", 0.2047, 0.25, 0.3092], ["S", "4c", 0.3759, 0.25, 0.561]], "starting_structure": "a calculated one from the Materials Project"}, "defect_in_r²SCAN+rVV10": {"supercell_vectors_Å": [[0.0, 0.0, -11.223], [0.0, -11.467, 0.0], [-11.522, 0.0, 0.0]], "the_16_nearest_atoms_from_the_guest_by_charge_Å": {"+2, not settled": [["S", -0.01, 1.96, -0.96], ["S", 1.65, -0.91, -1.42], ["S", -1.68, -0.91, -1.4], ["S", 1.68, 0.6, 1.61], ["S", -1.68, 0.58, 1.63], ["Sb", -1.94, 3.01, 0.97], ["Sb", 1.95, 3.02, 0.94], ["S", 1.83, -3.01, 1.24], ["Sb", -3.78, -0.44, 0.17], ["Sb", 1.87, 0.96, -3.18], ["Sb", 3.79, -0.43, 0.17], ["Sb", -1.91, 0.96, -3.19], ["S", -2.01, -3.04, 1.25], ["S", 3.85, 1.85, -0.83], ["S", -3.88, 1.83, -0.83], ["S", -0.02, -0.2, -4.39]], "+1, not settled": [["S", -0.02, 2.01, -0.96], ["S", -1.66, -0.87, -1.45], ["S", -1.67, 0.73, 1.54], ["S", 1.68, -0.84, -1.5], ["S", 1.7, 0.65, 1.57], ["S", 1.86, -2.94, 1.16], ["Sb", 1.94, 3.05, 0.84], ["Sb", -1.88, 3.14, 0.75], ["S", -1.98, -2.96, 1.17], ["Sb", -3.75, -0.33, 0.12], ["Sb", 3.78, -0.37, 0.07], ["Sb", 1.91, 1.07, -3.18], ["Sb", -1.88, 1.02, -3.22], ["S", -3.85, 1.92, -0.91], ["S", 3.87, 1.91, -0.91], ["Sb", 0.0, 1.65, 4.13]], "0, not settled": [["S", -0.01, 2.05, -0.97], ["S", 1.69, 0.75, 1.49], ["S", -1.68, 0.76, 1.5], ["S", 1.66, -0.82, -1.53], ["S", -1.68, -0.82, -1.52], ["S", 1.86, -2.9, 1.1], ["S", -1.96, -2.92, 1.1], ["Sb", 1.86, 3.16, 0.64], ["Sb", -1.87, 3.16, 0.65], ["Sb", 3.74, -0.3, 0.03], ["Sb", -3.74, -0.3, 0.04], ["Sb", 1.87, 1.08, -3.23], ["Sb", -1.91, 1.08, -3.23], ["S", -0.03, -2.01, 3.89], ["Sb", 0.0, 1.73, 4.04], ["S", 3.85, 1.95, -1.0]], "-1, not settled": [["S", -0.01, 2.03, -0.96], ["S", 1.7, 0.78, 1.48], ["S", -1.69, 0.79, 1.49], ["S", 1.69, -0.82, -1.51], ["S", -1.7, -0.82, -1.5], ["S", 1.88, -2.9, 1.1], ["S", -1.95, -2.91, 1.11], ["Sb", 3.71, -0.3, 0.05], ["Sb", -3.72, -0.3, 0.06], ["Sb", 1.87, 3.17, 0.61], ["Sb", -1.87, 3.17, 0.63], ["Sb", 1.88, 1.05, -3.21], ["Sb", -1.91, 1.06, -3.21], ["S", -0.02, -2.0, 3.88], ["Sb", 0.01, 1.78, 4.0], ["S", -3.89, 1.96, -0.96]], "-3, not settled": [["S", -0.12, 2.15, -0.93], ["S", -1.75, -0.78, -1.45], ["S", 1.7, -0.65, -1.61], ["S", -1.73, 0.76, 1.53], ["S", 0.89, -2.17, 0.68], ["S", 1.66, 0.88, 1.57], ["Sb", 3.62, -0.25, 0.07], ["Sb", -3.71, -0.33, 0.17], ["Sb", 1.77, 3.23, 0.73], ["Sb", -1.97, 3.17, 0.68], ["Sb", -2.03, 1.19, -3.06], ["Sb", 1.81, 1.3, -3.18], ["S", -2.48, -2.79, 1.21], ["S", -0.12, 0.16, -4.39], ["S", 3.81, 2.05, -0.9], ["Sb", 0.26, -3.8, 2.34]]}}}, "notes": {"on all the methods": ["Charges from +3 to −3 were calculated, in a supercell of 60 atoms whose images lie 11.2 Å apart. There, at one mean-value k-point, away from Γ, VASP relaxed 76 defect structures with PBEsol, and then, with r²SCAN+rVV10, the best at each charge that the defect held. A relaxation stops, often at its first step in the second functional, once it is predicted to gain under 4 meV more in the first or 8 meV in the second (16 after its first step), and that gain is counted. One that runs out of steps may have up to 50 meV left. The size correction (after Kumagai and Oba) uses a static permittivity of 11 to 126 by axis. Each of two sites of Sb had its own search through the charges. The numbers here are for the site Sb2, on which the defect costs least in PBEsol at a charge of −1.", "The levels on the other site are only for information, and are from r²SCAN+rVV10's energies, counted from HSE06's valence-band top. On Sb1 it costs 0.42 eV more in mid-gap, and has (+3/+2) at 0.47 eV; (+2/+1) at 0.51 eV; (+1/0) at 0.70 eV; (0/−1) at 0.82 eV; (−1/−3) at 1.19 eV.", "Only the nearest neighbours are listed, so longer bonds may be left out.", "An element's sites are numbered in the order in which the structure lists them.", "Every value leaves out spin–orbit coupling, which in r²SCAN+rVV10 narrows the host's gap by 0.06 eV (4%).", "The host was relaxed with its symmetry kept. On a coarser k-mesh that both codes took, VASP's gap with the supercell's PAW files differs from our DFT code's in HSE06 by −0.042 eV (−2.3%), and in DD-RSH-CAM by −0.082 eV (−4.5%). The conduction-band bottom is set by our DFT code's gap, so depths below it from VASP's cells would change by as much against VASP's own.", "DD-RSH-CAM's share of exact exchange comes from the electronic permittivity in r²SCAN, and wasn't made self-consistent. Fitted to the screening in the random-phase approximation on r²SCAN's bands, its inverse range is 1.24 Å⁻¹.", "The search can miss a lower structure. In the quickest 59 settled defects of a random sample, twelve further random starting structures at each charge that they held lowered the least energy at some Fermi level by over 0.1 eV in 8, in r²SCAN's first supercell, and by up to 1.3 eV (26% of that gap). This record's search had no such random structures.", "These energies are the first supercell's alone, at one k-point. ", "To scale any error here, 0.1 eV is 5.5% of this crystal's gap in HSE06. The tests and other runs of ours that the methods' notes cite mostly used earlier builds of the programs."], "on r²SCAN+rVV10": ["The band edges are HSE06's, by our DFT code, 1.8 eV apart, with the top placed by VASP. Aligned by the mean electrostatic potential, HSE06's valence-band top lies 0.23 eV below r²SCAN+rVV10's, and its conduction-band bottom 0.15 eV above r²SCAN+rVV10's, whose gap is 1.45 eV with the supercell's settings. Unless it is said below, a deep level stays put while those edges move, so its depth changes by that edge's shift.", "The defect's levels aren't settled, since at a charge of +3 a rearrangement reached the far half of the cell. Started from the same rearrangement, the perfect supercell gains nothing that matters in PBEsol, so the rearrangement is the defect's own, and reaches too far for this cell.", "The study goes on without counting those runs of the defect, so none of the numbers below is settled. That leaves no calculated state at a charge of +3, though one there may be stable. It may lie far lower, so any formation energy below may be far too high, and any charge beyond those that were calculated is a guess. It takes more than one electron at once (negative U), and there the charge −2 lies 0.11 eV higher.", "At a charge of −1, it has 5 S at 2.25 to 2.41 Å, where Sb had 5 S at 2.47 to 2.84 Å, and lies 0.3 Å off the site. At a charge of 0, with one unpaired electron and 69% of the atoms' spin on one Ru, it has 5 S at 2.26 to 2.41 Å, where Sb had 5 S at 2.47 to 2.84 Å, and lies 0.3 Å off the site. At a charge of +1, with two unpaired electrons and 61% of the atoms' spin on one Ru, it has 5 S at 2.23 to 2.40 Å, where Sb had 5 S at 2.47 to 2.84 Å, and lies 0.4 Å off the site. At a charge of −3, it has 6 S at 2.35 to 2.44 Å, where Sb had 5 S at 2.47 to 2.84 Å, and lies 0.3 Å off the site, and one S atom has moved 1.2 Å towards the defect's site. At a charge of +2, with three unpaired electrons and 54% of the atoms' spin on one Ru, it has 5 S at 2.18 to 2.41 Å, where Sb had 5 S at 2.47 to 2.84 Å, and lies 0.5 Å off the site.", "Formation energy, not settled: 1.94 eV with the Fermi level in mid-gap (0.93 eV at the valence-band top and 0.11 eV at the conduction-band bottom), under the conditions of growth that favour the defect most, with chemical potentials, counted from the elements at 0 K, of −1.16 eV for Ru and 0.00 eV for Sb, in equilibrium with elemental Sb and solid RuS₂ from the Materials Project.", "At a charge of −1 the defect can capture a hole from the valence-band top, which frees 1.00 eV. Its luminescence isn't settled, since its levels aren't, so these numbers are only for information. The atoms then move, by 1.9 amu^½ Å in mass-weighted distance, and give 0.21 eV to phonons, so the emission peaks at 0.79 eV. Of that relaxation, 0.13 eV is the correction for the cell's size, mostly for the ions' polarisation beyond it. The motion and its forces are only those within the cell. They relax too little within the cell for the phonons' energy to be told from noise, but by a classical estimate the band is 0.24 eV wide at half its height at 300 K. As it came, that energy is 25 meV, for a Huang–Rhys factor of 8.2, which is only for information. The two states' parabolas cross 0.76 eV up, which is the classical barrier to capture without light. Any error in HSE06's gap passes into these energies.", "At a charge of +3 at least one starting structure didn't settle, or moved atoms too far out for this cell, and is left out. Where Ru has a partly filled d or f shell, its levels are less sure, since r²SCAN misplaces such a shell.", "These further numbers aren't settled. A state at a charge of +3 isn't counted, since a rearrangement reached the far half of the cell. If it is counted, then by r²SCAN+rVV10's own states, at +3, +2, +1, 0, −1, −2 and −3, (+3/+1) lies 0.46 eV above the valence-band top.", "The chemical potentials rest on energies at 0 K in r²SCAN+rVV10, by our DFT code, of the elements, the host and any competing phases, each relaxed within its symmetry and searched for lower magnetic states in small cells. Those phases were picked from lists of known and predicted crystals by earlier calculations and learned potentials' estimates, so one may have been missed. Unmeasured cells that seem to be only the host with a little of the guest weren't counted."], "on HSE06": ["The defect's levels aren't settled, since at a charge of +3 a rearrangement reached the far half of the cell. Started from the same rearrangement, the perfect supercell gains nothing that matters in PBEsol, so the rearrangement is the defect's own, and reaches too far for this cell. The study goes on without counting those runs of the defect, so none of the numbers below is settled. That leaves no calculated state at a charge of +3, though one there may be stable. It may lie far lower, so any formation energy below may be far too high, and any charge beyond those that were calculated is a guess.", "Our DFT code then relaxed the perfect cell and eight of the defect's structures in HSE06, on the same lattice but without dispersion forces. The perfect cell's atoms moved by up to 0.03 Å, which gained 0.14 eV, and the defect's structures were given the same moves beforehand. The valence-band top and the gap of 1.84 eV are HSE06's by our DFT code for the crystal's own cell, whose atoms were relaxed likewise, but on a k-mesh and with its symmetry kept. That widened the gap by 0.01 eV.", "At each structure's end our DFT code searched for a lower electronic state, with the net spin free. The atoms were held in that search, so it can miss a state that is lower only once they have moved. For the states that count it found none more than 0.03 eV lower.", "It takes more than one electron at once (negative U), and there the charge −2 lies 0.12 eV higher.", "At a charge of −1, it has 5 S at 2.25 to 2.41 Å, where Sb had 5 S at 2.43 to 2.83 Å, and lies 0.3 Å off the site. At a charge of 0, with one unpaired electron and 65% of the atoms' spin on one Ru, it has 5 S at 2.26 to 2.40 Å, where Sb had 5 S at 2.43 to 2.83 Å, and lies 0.3 Å off the site. At a charge of +1, with two unpaired electrons and 53% of the atoms' spin on one Ru, it has 5 S at 2.20 to 2.39 Å, where Sb had 5 S at 2.43 to 2.83 Å, and lies 0.4 Å off the site. At a charge of −3, it has 6 S at 2.33 to 2.43 Å, where Sb had 5 S at 2.43 to 2.83 Å, and lies 0.4 Å off the site, and one S atom has moved 1.3 Å towards the defect's site. At a charge of +2, with three unpaired electrons and 42% of the atoms' spin on one Ru, it has 5 S at 2.15 to 2.40 Å, where Sb had 5 S at 2.43 to 2.83 Å, and lies 0.5 Å off the site.", "The defect's own relaxation in HSE06 gained 0.02 eV at +2, 0.01 eV at +1, 0.02 eV at 0, 0.03 eV at −1, 0.05 eV at −2 and 0.05 eV at −3.", "At a charge of 0 the defect can capture an electron from the conduction-band bottom, which frees 0.93 eV. Its luminescence isn't settled, since its levels aren't, so these numbers are only for information. The atoms then move, by 2.1 amu^½ Å in mass-weighted distance, and give 0.23 eV to phonons, so the emission peaks at 0.70 eV. Of that relaxation, 0.14 eV is the correction for the cell's size, mostly for the ions' polarisation beyond it. The motion and its forces are only those within the cell. By the forces that set off that motion, the phonons' mean energy is 26 meV, and so the Huang–Rhys factor is 9.1. That makes the band 0.18 eV wide at half its height in the cold, and 0.27 eV at 300 K. The two states' parabolas cross 0.52 eV up, which is the classical barrier to capture without light. Any error in HSE06's gap passes into these energies.", "At a charge of +3 at least one starting structure didn't settle, or moved atoms too far out for this cell, and is left out. Where Ru has a partly filled d or f shell, its levels are less sure, since its starting structures and spins come from semilocal functionals, and a hybrid too can misplace such a shell. That near the valence-band top, and at so high a charge, (+2/+1) may not lie in the gap at all, given the error of the correction for the cell's size.", "These further numbers aren't settled. A state at a charge of +3 isn't counted, since a rearrangement reached the far half of the cell before the hybrid's own relaxation. If it is counted, then by HSE06's own states, at +3, +2, +1, 0, −1, −2 and −3, (+3/0) lies 0.49 eV above the valence-band top."], "on DD-RSH-CAM": ["The defect's levels aren't settled, since at a charge of +3 a rearrangement reached the far half of the cell. Started from the same rearrangement, the perfect supercell gains nothing that matters in PBEsol, so the rearrangement is the defect's own, and reaches too far for this cell. The study goes on without counting those runs of the defect, so none of the numbers below is settled. That leaves no calculated state at a charge of +3, though one there may be stable. It may lie far lower, so any formation energy below may be far too high, and any charge beyond those that were calculated is a guess.", "Our DFT code then relaxed the perfect cell and eight of the defect's structures in DD-RSH-CAM, on the same lattice but without dispersion forces. The perfect cell's atoms moved by up to 0.03 Å, which gained 0.10 eV, and the defect's structures were given the same moves beforehand. The valence-band top and the gap of 1.81 eV are DD-RSH-CAM's by our DFT code for the crystal's own cell, whose atoms were relaxed likewise, but on a k-mesh and with its symmetry kept. That widened the gap by 0.01 eV. DD-RSH-CAM's share of exact exchange falls from 100% at short range to 9% at long range, which is the inverse of the crystal's electronic permittivity, and is half way between at 0.4 Å.", "At each structure's end our DFT code searched for a lower electronic state, with the net spin free. The atoms were held in that search, so it can miss a state that is lower only once they have moved. For the states that count it found none more than 0.03 eV lower.", "It takes more than one electron at once (negative U), and there the charge −2 lies 0.16 eV higher.", "At a charge of −1, it has 5 S at 2.26 to 2.42 Å, where Sb had 5 S at 2.44 to 2.83 Å, and lies 0.3 Å off the site. At a charge of 0, with one unpaired electron and 69% of the atoms' spin on one Ru, it has 5 S at 2.26 to 2.41 Å, where Sb had 5 S at 2.44 to 2.83 Å, and lies 0.3 Å off the site. At a charge of +1, with two unpaired electrons and 59% of the atoms' spin on one Ru, it has 5 S at 2.20 to 2.39 Å, where Sb had 5 S at 2.44 to 2.83 Å, and lies 0.4 Å off the site. At a charge of −3, it has 6 S at 2.33 to 2.44 Å, where Sb had 5 S at 2.44 to 2.83 Å, and lies 0.4 Å off the site, and one S atom has moved 1.3 Å towards the defect's site. At a charge of +2, with three unpaired electrons and 45% of the atoms' spin on one Ru, it has 5 S at 2.14 to 2.40 Å, where Sb had 5 S at 2.44 to 2.83 Å, and lies 0.5 Å off the site.", "The defect's own relaxation in DD-RSH-CAM gained 0.02 eV at +2, 0.01 eV at +1, 0.02 eV at 0, 0.04 eV at −1, 0.05 eV at −2 and 0.04 eV at −3.", "At a charge of 0 the defect can capture an electron from the conduction-band bottom, which frees 0.93 eV. Its luminescence isn't settled, since its levels aren't, so these numbers are only for information. The atoms then move, by 2.1 amu^½ Å in mass-weighted distance, and give 0.23 eV to phonons, so the emission peaks at 0.69 eV. Of that relaxation, 0.14 eV is the correction for the cell's size, mostly for the ions' polarisation beyond it. The motion and its forces are only those within the cell. By the forces that set off that motion, the phonons' mean energy is 26 meV, and so the Huang–Rhys factor is 9.1. That makes the band 0.18 eV wide at half its height in the cold, and 0.27 eV at 300 K. The two states' parabolas cross 0.51 eV up, which is the classical barrier to capture without light. Any error in DD-RSH-CAM's gap passes into these energies.", "At a charge of +3 at least one starting structure didn't settle, or moved atoms too far out for this cell, and is left out. Where Ru has a partly filled d or f shell, its levels are less sure, since its starting structures and spins come from semilocal functionals, and a hybrid too can misplace such a shell. That near the valence-band top, and at so high a charge, (+2/+1) may not lie in the gap at all, given the error of the correction for the cell's size.", "These further numbers aren't settled. A state at a charge of +3 isn't counted, since a rearrangement reached the far half of the cell before the hybrid's own relaxation. If it is counted, then by DD-RSH-CAM's own states, at +3, +2, +1, 0, −1, −2 and −3, (+3/0) lies 0.45 eV above the valence-band top."]}, "run_times": ["HSE06 single point, with a search for lower states, in our DFT code, 2 runs (60 atoms): 209 to 306 s each on 8 vCPUs (Intel Xeon).", "HSE06 relaxation, with a search for lower states, in our DFT code, 9 runs (60 atoms): 215 to 1,786 s each on 8 vCPUs (AMD EPYC, Intel Xeon).", "HSE06 band edges of the host in our DFT code, 2 runs (20 atoms): 41 to 46 s each on 16 vCPUs (AMD EPYC).", "HSE06 relaxation of the host's own cell in our DFT code (20 atoms): 162 s on 8 vCPUs (Intel Xeon).", "DD-RSH-CAM single point, with a search for lower states, in our DFT code, 2 runs (60 atoms): 331 to 538 s each on 8 vCPUs (AMD EPYC, Intel Xeon).", "DD-RSH-CAM relaxation, with a search for lower states, in our DFT code, 9 runs (60 atoms): 509 to 3,907 s each on 8 vCPUs (Intel Xeon).", "DD-RSH-CAM band edges of the host in our DFT code, 2 runs (20 atoms): 74 to 147 s each on 16 vCPUs (Intel Xeon).", "DD-RSH-CAM relaxation of the host's own cell in our DFT code (20 atoms): 129 s on 8 vCPUs (AMD EPYC)."]}